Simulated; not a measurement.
{"series": "H₂ molecules in amorphous In–Ga–Zn oxide (In:Ga:Zn = 3:1:1)", "what_changes": "the site", "about": "These values are gathered from the members' own records, and the series may have further members that aren't given here. A pair of members is compared in the methods that have both. The methods disagree on it if two put it in opposite orders, each by more than any stated margin, and it's otherwise too close to tell if one is within that margin. Signs are counted likewise. A percentage is null where the mean size is within the margin. Agreement between methods doesn't show that they're right.", "quantities": [{"quantity": "the formation energy at charge 0, where H₂ stays whole, in eV", "methods_and_checks": ["Plane-wave PAW DFT, in periodic amorphous cells of about 72 metal atoms that a learned potential quenched and r²SCAN relaxed. r²SCAN found the structures, and the hybrids are single points there. DD-PBE0 has 1/ε∞ of exact exchange, and HISS is a double range-separated hybrid. \"HSE06, relaxed\" is no single point, but has each structure converged again in HSE06. At each charge DFT relaxed starting structures about the site, and for a full shell that stayed there a learned potential proposed more. The lowest form at the site was taken, which needn't be the lowest in the cell. Where hops were searched, it then settled, step by step, into any lower minimum that it reaches with its electrons kept, either over less than 0.2 eV or, if that minimum is no hop away, by a way no higher than its lowest hop. Values are for the settled form unless they say otherwise. Only intact H₂ was searched, and a split pair may lie lower. Its turning is treated as a harmonic vibration, which is crude in a wide void. A formation energy has the Fermi level at the conduction edge, counts O from ½O₂ and H from ½H₂ at rest, and has Kumagai and Oba's correction for a charge's images. A level (q/q′) is the Fermi level at which those charges tie. Levels are counted from the same method's conduction edge in the perfect cell, with its atoms at rest, so a negative one is in the gap and a positive one in the band. A site that has no such form, as one that traps nothing, has no value. From each method's conduction edge, 29 levels lay on average 0.57 eV higher in r²SCAN than in the RPA with G₀W₀'s edge, and 0.40 higher in HSE06 (19 and 14% of G₀W₀'s gap). DD-PBE0's and HISS's differed from the RPA's by 2 and 5% of it (root mean squares), though their gaps are 17% wider. In a larger sample r²SCAN's offset from the RPA was about 60% greater in Ga₂O₃ than in In-rich films, and HSE06's 35% (from seven and eight levels), so both probably understate a fall in levels with Ga. Shallow forms may ionise in a larger cell, and are commonest in films with little Ga. We found no measured energy of H₂ in such a film, so that is unchecked. In crystalline ZnO, r²SCAN's harmonic H–H stretch was 1.4% under the one that measured lines imply."], "members": [{"member": "cell 1, site 111", "r²SCAN": 0.05, "HSE06": 0.14, "DD-PBE0": 0.13, "HISS": 0.07, "HSE06, relaxed": 0.14}, {"member": "cell 2, site 113", "r²SCAN": -0.09, "HSE06": 0.03, "DD-PBE0": 0.03, "HISS": 0.06, "HSE06, relaxed": 0.03}, {"member": "cell 3, site 85", "r²SCAN": 0.09, "HSE06": 0.19, "DD-PBE0": 0.18, "HISS": 0.13, "HSE06, relaxed": 0.19}, {"member": "cell 4, site 103", "r²SCAN": 0.1, "HSE06": 0.18, "DD-PBE0": 0.17, "HISS": 0.1, "HSE06, relaxed": 0.19}, {"member": "cell 5, site 159", "r²SCAN": 0.25, "HSE06": 0.34, "DD-PBE0": 0.33, "HISS": 0.26, "HSE06, relaxed": 0.35}, {"member": "cell 6, site 88", "r²SCAN": 0.14, "HSE06": 0.27, "DD-PBE0": 0.26, "HISS": 0.25, "HSE06, relaxed": 0.27}, {"member": "cell 7, site 97", "r²SCAN": 0.15, "HSE06": 0.26, "DD-PBE0": 0.25, "HISS": 0.2, "HSE06, relaxed": 0.26}, {"member": "cell 8, site 92", "r²SCAN": 0.19, "HSE06": 0.28, "DD-PBE0": 0.26, "HISS": 0.19, "HSE06, relaxed": 0.28}], "agreement": {"margin": 0.05, "all methods": {"on_each_member's_sign": {"agree": 6, "disagree": 1, "too_close_to_tell": 1}, "on_each_pair's_order": {"agree": 16, "disagree": 0, "too_close_to_tell": 12}}, "HSE06 against r²SCAN": {"on_each_member's_sign": {"agree": 6, "disagree": 0, "too_close_to_tell": 2}, "on_each_pair's_order": {"agree": 19, "disagree": 0, "too_close_to_tell": 9}, "mean_difference": 0.101, "mean_absolute_difference_as_percent_of_the_mean_size": 76.4, "mean_absolute_difference_in_changes_between_members_as_percent_of_their_mean_size": 17.3}, "DD-PBE0 against r²SCAN": {"on_each_member's_sign": {"agree": 6, "disagree": 0, "too_close_to_tell": 2}, "on_each_pair's_order": {"agree": 19, "disagree": 0, "too_close_to_tell": 9}, "mean_difference": 0.0912, "mean_absolute_difference_as_percent_of_the_mean_size": 68.9, "mean_absolute_difference_in_changes_between_members_as_percent_of_their_mean_size": 20.3}, "HISS against r²SCAN": {"on_each_member's_sign": {"agree": 6, "disagree": 1, "too_close_to_tell": 1}, "on_each_pair's_order": {"agree": 16, "disagree": 0, "too_close_to_tell": 12}, "mean_difference": 0.0475, "mean_absolute_difference_as_percent_of_the_mean_size": 35.8, "mean_absolute_difference_in_changes_between_members_as_percent_of_their_mean_size": 52.7}, "HSE06, relaxed against r²SCAN": {"on_each_member's_sign": {"agree": 6, "disagree": 0, "too_close_to_tell": 2}, "on_each_pair's_order": {"agree": 19, "disagree": 0, "too_close_to_tell": 9}, "mean_difference": 0.104, "mean_absolute_difference_as_percent_of_the_mean_size": 78.3, "mean_absolute_difference_in_changes_between_members_as_percent_of_their_mean_size": 14.8}}}, {"quantity": "the barrier of the lowest hop found at charge 0 (from H₂ to one H on metal and a hydroxyl), in eV", "methods_and_checks": ["Plane-wave PAW DFT, in periodic amorphous cells of about 72 metal atoms that a learned potential quenched and r²SCAN relaxed. r²SCAN found the structures, and the hybrids are single points there. DD-PBE0 has 1/ε∞ of exact exchange, and HISS is a double range-separated hybrid. \"HSE06, relaxed\" is no single point, but has each structure converged again in HSE06. At each charge DFT relaxed starting structures about the site, and for a full shell that stayed there a learned potential proposed more. The lowest form at the site was taken, which needn't be the lowest in the cell. Where hops were searched, it then settled, step by step, into any lower minimum that it reaches with its electrons kept, either over less than 0.2 eV or, if that minimum is no hop away, by a way no higher than its lowest hop. Values are for the settled form unless they say otherwise. Only intact H₂ was searched, and a split pair may lie lower. Its turning is treated as a harmonic vibration, which is crude in a wide void. A hop moves an O or H by over 1.5 Å to another site, or changes what an H is bonded to. It keeps any trapped electrons at every minimum and saddle on its way, and in r²SCAN has a barrier back of at least 0.15 eV. Its barrier is r²SCAN's highest saddle over the start, with no zero-point energy or correction for images. Where it has several, those within 0.1 eV of that one were tested too, and some lower ones, as where its prefactor is large. Its rate adds the waiting time over any of them that lengthens the wait by a quarter or more in some method. An untested one may still be the slowest. A rate is along that one way, and counts no time in any minimum but the start. A hop's end may fall further. A single hop may be undone, so these aren't the activation energies of diffusion. A hop is a site's lowest of its sort in r²SCAN, even where the defect would sooner ionise. A site has no value where none of that sort was converged, and may have none where its search suggests a lower one, so those that have one needn't be typical. Nor has it one in a method in which the hop is shallow, with a filled level at its start or a counted saddle over the conduction edge or within 0.3 eV of it. Against the RPA at the same structures, 36 barriers of defects with H were on average 12% lower in r²SCAN, and 7 to 8% in HSE06 and DD-PBE0, while HISS's scattered by 12%. For 24 of bare vacancies, the root mean square difference was 5% in HSE06 and DD-PBE0, 10% in r²SCAN and 14% in HISS. Converged again in cells eight times as large, in r²SCAN at the lower cutoff, 61 barriers moved by 0.10 eV (root mean square; 12% of their mean), and most where the defect rearranges the film widely. Nine more had saddles whose filled level lay over r²SCAN's conduction edge or within 0.3 eV of it, and at least four of those ionised. Even with their electrons kept at the defect, the nine fell by 25% on average (17% in HSE06 at those structures), and two by over 75%. We found no measured barrier or rate that is known to be this defect's, so these values are unchecked. Models of films' anneals and transistors' drift that were built on like calculations have missed their tests against measurements."], "members": [{"member": "cell 1, site 111", "r²SCAN": 0.31, "HSE06": 0.32, "DD-PBE0": 0.33, "HISS": 0.4, "HSE06, relaxed": 0.33}, {"member": "cell 2, site 113", "r²SCAN": 0.35, "HSE06": 0.33, "DD-PBE0": 0.33, "HISS": 0.33, "HSE06, relaxed": 0.3}, {"member": "cell 3, site 85", "r²SCAN": 0.66, "HSE06": 0.72, "DD-PBE0": 0.74, "HISS": 0.92, "HSE06, relaxed": 0.72}, {"member": "cell 4, site 103", "r²SCAN": 0.7, "HSE06": 0.75, "DD-PBE0": 0.76, "HISS": 0.9, "HSE06, relaxed": 0.75}, {"member": "cell 5, site 159", "r²SCAN": 0.37, "HSE06": 0.42, "DD-PBE0": 0.43, "HISS": 0.53, "HSE06, relaxed": 0.42}, {"member": "cell 6, site 88", "r²SCAN": 0.43, "HSE06": 0.46, "DD-PBE0": 0.46, "HISS": 0.57, "HSE06, relaxed": 0.47}, {"member": "cell 7, site 97", "r²SCAN": 0.52, "HSE06": 0.67, "DD-PBE0": 0.69, "HISS": 0.92, "HSE06, relaxed": 0.69}, {"member": "cell 8, site 92", "r²SCAN": 0.79, "HSE06": 0.79, "DD-PBE0": 0.79, "HISS": 0.87, "HSE06, relaxed": 0.78}], "agreement": {"margin": 0.05, "all methods": {"on_each_member's_sign": {"agree": 8, "disagree": 0}, "on_each_pair's_order": {"agree": 19, "disagree": 0, "too_close_to_tell": 9}}, "HSE06 against r²SCAN": {"on_each_member's_sign": {"agree": 8, "disagree": 0}, "on_each_pair's_order": {"agree": 22, "disagree": 0, "too_close_to_tell": 6}, "mean_difference": 0.0413, "mean_absolute_difference_as_percent_of_the_mean_size": 9.0, "mean_absolute_difference_in_changes_between_members_as_percent_of_their_mean_size": 26.9}, "DD-PBE0 against r²SCAN": {"on_each_member's_sign": {"agree": 8, "disagree": 0}, "on_each_pair's_order": {"agree": 21, "disagree": 0, "too_close_to_tell": 7}, "mean_difference": 0.05, "mean_absolute_difference_as_percent_of_the_mean_size": 10.7, "mean_absolute_difference_in_changes_between_members_as_percent_of_their_mean_size": 31.0}, "HISS against r²SCAN": {"on_each_member's_sign": {"agree": 8, "disagree": 0}, "on_each_pair's_order": {"agree": 19, "disagree": 0, "too_close_to_tell": 9}, "mean_difference": 0.164, "mean_absolute_difference_as_percent_of_the_mean_size": 32.7, "mean_absolute_difference_in_changes_between_members_as_percent_of_their_mean_size": 69.0}, "HSE06, relaxed against r²SCAN": {"on_each_member's_sign": {"agree": 8, "disagree": 0}, "on_each_pair's_order": {"agree": 22, "disagree": 0, "too_close_to_tell": 6}, "mean_difference": 0.0412, "mean_absolute_difference_as_percent_of_the_mean_size": 10.9, "mean_absolute_difference_in_changes_between_members_as_percent_of_their_mean_size": 32.8}}}, {"quantity": "the barrier of the lowest hop found at charge 0 (H₂ moves to another place), in eV", "methods_and_checks": ["Plane-wave PAW DFT, in periodic amorphous cells of about 72 metal atoms that a learned potential quenched and r²SCAN relaxed. r²SCAN found the structures, and the hybrids are single points there. DD-PBE0 has 1/ε∞ of exact exchange, and HISS is a double range-separated hybrid. \"HSE06, relaxed\" is no single point, but has each structure converged again in HSE06. At each charge DFT relaxed starting structures about the site, and for a full shell that stayed there a learned potential proposed more. The lowest form at the site was taken, which needn't be the lowest in the cell. Where hops were searched, it then settled, step by step, into any lower minimum that it reaches with its electrons kept, either over less than 0.2 eV or, if that minimum is no hop away, by a way no higher than its lowest hop. Values are for the settled form unless they say otherwise. Only intact H₂ was searched, and a split pair may lie lower. Its turning is treated as a harmonic vibration, which is crude in a wide void. A hop moves an O or H by over 1.5 Å to another site, or changes what an H is bonded to. It keeps any trapped electrons at every minimum and saddle on its way, and in r²SCAN has a barrier back of at least 0.15 eV. Its barrier is r²SCAN's highest saddle over the start, with no zero-point energy or correction for images. Where it has several, those within 0.1 eV of that one were tested too, and some lower ones, as where its prefactor is large. Its rate adds the waiting time over any of them that lengthens the wait by a quarter or more in some method. An untested one may still be the slowest. A rate is along that one way, and counts no time in any minimum but the start. A hop's end may fall further. A single hop may be undone, so these aren't the activation energies of diffusion. A hop is a site's lowest of its sort in r²SCAN, even where the defect would sooner ionise. A site has no value where none of that sort was converged, and may have none where its search suggests a lower one, so those that have one needn't be typical. Nor has it one in a method in which the hop is shallow, with a filled level at its start or a counted saddle over the conduction edge or within 0.3 eV of it. Against the RPA at the same structures, 36 barriers of defects with H were on average 12% lower in r²SCAN, and 7 to 8% in HSE06 and DD-PBE0, while HISS's scattered by 12%. For 24 of bare vacancies, the root mean square difference was 5% in HSE06 and DD-PBE0, 10% in r²SCAN and 14% in HISS. Converged again in cells eight times as large, in r²SCAN at the lower cutoff, 61 barriers moved by 0.10 eV (root mean square; 12% of their mean), and most where the defect rearranges the film widely. Nine more had saddles whose filled level lay over r²SCAN's conduction edge or within 0.3 eV of it, and at least four of those ionised. Even with their electrons kept at the defect, the nine fell by 25% on average (17% in HSE06 at those structures), and two by over 75%. We found no measured barrier or rate that is known to be this defect's, so these values are unchecked. Models of films' anneals and transistors' drift that were built on like calculations have missed their tests against measurements."], "members": [{"member": "cell 1, site 111", "r²SCAN": 0.65, "HSE06": 0.63, "DD-PBE0": 0.62, "HISS": 0.61, "HSE06, relaxed": 0.63}, {"member": "cell 2, site 113", "r²SCAN": 1.94, "HSE06": 1.82, "DD-PBE0": 1.81, "HISS": 1.68, "HSE06, relaxed": 1.84}, {"member": "cell 4, site 103", "r²SCAN": 0.46, "HSE06": 0.43, "DD-PBE0": 0.43, "HISS": 0.41, "HSE06, relaxed": 0.44}, {"member": "cell 5, site 159", "r²SCAN": 0.56, "HSE06": 0.55, "DD-PBE0": 0.55, "HISS": 0.58, "HSE06, relaxed": 0.55}, {"member": "cell 6, site 88", "r²SCAN": 0.63, "HSE06": 0.64, "DD-PBE0": 0.64, "HISS": 0.7, "HSE06, relaxed": 0.66}, {"member": "cell 7, site 97", "r²SCAN": 1.56, "HSE06": 1.44, "DD-PBE0": 1.44, "HISS": 1.36, "HSE06, relaxed": 1.46}, {"member": "cell 8, site 92", "r²SCAN": 1.54, "HSE06": 1.52, "DD-PBE0": 1.52, "HISS": 1.55, "HSE06, relaxed": 1.51}], "agreement": {"margin": 0.05, "all methods": {"on_each_member's_sign": {"agree": 7, "disagree": 0}, "on_each_pair's_order": {"agree": 18, "disagree": 0, "too_close_to_tell": 3}}, "HSE06 against r²SCAN": {"on_each_member's_sign": {"agree": 7, "disagree": 0}, "on_each_pair's_order": {"agree": 19, "disagree": 0, "too_close_to_tell": 2}, "mean_difference": -0.0443, "mean_absolute_difference_as_percent_of_the_mean_size": 4.5, "mean_absolute_difference_in_changes_between_members_as_percent_of_their_mean_size": 8.4}, "DD-PBE0 against r²SCAN": {"on_each_member's_sign": {"agree": 7, "disagree": 0}, "on_each_pair's_order": {"agree": 19, "disagree": 0, "too_close_to_tell": 2}, "mean_difference": -0.0471, "mean_absolute_difference_as_percent_of_the_mean_size": 4.8, "mean_absolute_difference_in_changes_between_members_as_percent_of_their_mean_size": 8.8}, "HISS against r²SCAN": {"on_each_member's_sign": {"agree": 7, "disagree": 0}, "on_each_pair's_order": {"agree": 18, "disagree": 0, "too_close_to_tell": 3}, "mean_difference": -0.0643, "mean_absolute_difference_as_percent_of_the_mean_size": 8.9, "mean_absolute_difference_in_changes_between_members_as_percent_of_their_mean_size": 20.3}, "HSE06, relaxed against r²SCAN": {"on_each_member's_sign": {"agree": 7, "disagree": 0}, "on_each_pair's_order": {"agree": 19, "disagree": 0, "too_close_to_tell": 2}, "mean_difference": -0.0357, "mean_absolute_difference_as_percent_of_the_mean_size": 4.2, "mean_absolute_difference_in_changes_between_members_as_percent_of_their_mean_size": 7.9}}}]}